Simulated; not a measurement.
{"formula": "Ca9O2F14", "space_group": "P-3", "property": "spin–orbit splittings at the band edges", "method": {"name": "r²SCAN with spin–orbit coupling", "program": "dft", "known_error": "In our tests on 11 semiconductors with no atom heavier than tellurium, r²SCAN's split-off energies were typically 5% under the measured ones (in Carrier and Wei, arXiv:cond-mat/0403409), while its gaps are usually too narrow, and its spin splittings have had only one test against measurement (Sakano et al., arXiv:1205.3005)."}, "notes": ["The bands, and so the gap, were made self-consistent with spin–orbit coupling, with no atom moved.", "The crystal has an inversion, which with time reversal keeps every level twofold, so no band's spins are split.", "The remaining notes are on the crystal's structure and ground state.", "The gap of a halide in r²SCAN is typically 25 to 35% too narrow, by our tests."], "values": {"r²SCAN_gap_without_the_coupling_eV": 5.08, "r²SCAN_gap_with_the_coupling_eV": 5.07, "valence_top_at": "Γ", "conduction_bottom_at": "Γ", "valence_spin_splitting_meV": 0, "valence_spin_splitting_coefficient_α_eV_Å": 0, "conduction_spin_splitting_meV": 0, "conduction_spin_splitting_coefficient_α_eV_Å": 0}, "structure": {"cell": {"a": 6.71, "c": 9.316}, "sites": [["Ca", "1a", 0, 0, 0], ["Ca", "2d", "1/3", "2/3", 0.0259], ["Ca", "6g", 0.0464, 0.3489, 0.3385], ["O", "2d", "1/3", "2/3", 0.2572], ["F", "2c", 0, 0, 0.2553], ["F", "6g", 0.043, 0.6878, 0.9088], ["F", "6g", 0.0613, 0.3761, 0.5901]], "relaxed_in": "r²SCAN", "starting_structure": "a calculated one from the Alexandria database"}, "ground_state": {"method": "r²SCAN", "program": "dft", "energy_above_hull_meV_per_atom": 44, "magnetic_order": "none"}, "notes_on_the_results": {"notes": ["Without the coupling, neither edge is a threefold level that lies clear of the other bands, so no split-off energy is given."]}, "run_times": {"this_property": ["r²SCAN+SOC single point with band energies (25 atoms, 24 k-points, with a search for the band edges over many further k-points): 26 s on 16 vCPUs (AMD EPYC)."]}}